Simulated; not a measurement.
{"formula": "Mg2Co3O8", "space_group": "P-1", "property": "infrared spectrum", "method": {"name": "r²SCAN+U (U = 2.3 eV on Co), from the harmonic vibrations at Γ and the Born charges, with those charges from Berry phases, and with the electronic permittivity in HSE06", "program": "dft", "known_error": "In our tests of r²SCAN on 200 measured infrared and Raman lines of 41 crystals, half of the frequencies were within 1.6% and nine in ten within 7%, soft ones worst, but no intensity was compared with a measurement; none of those tests was on a magnet."}, "notes": ["In our tests HSE06's electronic permittivity was 5% below the measured one in MnO, and 7 to 25% below PBEsol+U's in four oxides.", "By symmetry, the optical modes are 18Ag, seen in Raman spectra alone; and 18Au, seen in infrared spectra alone.", "Only a few kinds of bond are examined in naming a mode's motion, so it may also stretch others.", "The lines are at their harmonic, transverse frequencies. Stability away from Γ wasn't calculated. Intensities are areas, averaged over directions and for a mole of the formula as it's written. A relative one has the largest as 100, and is null where symmetry forbids the line. Only the main shares of the kinetic energy are given.", "The remaining notes are on the crystal's structure and ground state.", "In our tests on oxides, the gap in r²SCAN with a U missed measured ones by 0.5 eV on average, and was about as often too wide as too narrow.", "r²SCAN+U can choose the wrong magnetic order, or give one to a crystal that really has none.", "With a U, an order of the d orbitals can distort a crystal far more than it really does."], "values": {"infrared_active_lines": 18, "strongest_line_cm-1": 560, "its_intensity_km_per_mol": 3029, "total_intensity_km_per_mol": 9275, "highest_polar_longitudinal_frequency_cm-1": 768, "lines": [{"frequency_cm-1": 229, "symmetry": "Ag", "relative_intensity": null, "raman_active": true, "kinetic_energy": "Co 51%, Mg 28%, O 21%"}, {"frequency_cm-1": 241, "symmetry": "Au", "relative_intensity": 2, "raman_active": false, "kinetic_energy": "Mg 51%, Co 33%, O 16%"}, {"frequency_cm-1": 251, "symmetry": "Au", "relative_intensity": 4, "raman_active": false, "kinetic_energy": "Co 47%, O 41%"}, {"frequency_cm-1": 263, "symmetry": "Ag", "relative_intensity": null, "raman_active": true, "kinetic_energy": "O 55%, Mg 40%"}, {"frequency_cm-1": 272, "symmetry": "Au", "relative_intensity": 6, "raman_active": false, "kinetic_energy": "Mg 79%"}, {"frequency_cm-1": 274, "symmetry": "Ag", "relative_intensity": null, "raman_active": true, "kinetic_energy": "Mg 88%"}, {"frequency_cm-1": 281, "symmetry": "Ag", "relative_intensity": null, "raman_active": true, "kinetic_energy": "O 44%, Mg 30%, Co 26%"}, {"frequency_cm-1": 303, "symmetry": "Au", "relative_intensity": 30, "raman_active": false, "kinetic_energy": "Mg 52%, O 26%, Co 22%"}, {"frequency_cm-1": 311, "symmetry": "Ag", "relative_intensity": null, "raman_active": true, "kinetic_energy": "O 61%, Mg 36%"}, {"frequency_cm-1": 318, "symmetry": "Au", "relative_intensity": 4, "raman_active": false, "kinetic_energy": "Co 61%, Mg 26%"}, {"frequency_cm-1": 322, "symmetry": "Ag", "relative_intensity": null, "raman_active": true, "kinetic_energy": "Co 39%, Mg 36%, O 26%"}, {"frequency_cm-1": 351, "symmetry": "Au", "relative_intensity": 7, "raman_active": false, "kinetic_energy": "O 52%, Co 28%, Mg 20%"}, {"frequency_cm-1": 365, "symmetry": "Au", "relative_intensity": 3, "raman_active": false, "kinetic_energy": "O 91%"}, {"frequency_cm-1": 377, "symmetry": "Ag", "relative_intensity": null, "raman_active": true, "kinetic_energy": "O 40%, Co 31%, Mg 28%"}, {"frequency_cm-1": 396, "symmetry": "Au", "relative_intensity": 18, "raman_active": false, "kinetic_energy": "O 73%, Co 26%"}, {"frequency_cm-1": 444, "symmetry": "Ag", "relative_intensity": null, "raman_active": true, "kinetic_energy": "Co 49%, O 45%"}, {"frequency_cm-1": 463, "symmetry": "Au", "relative_intensity": 1, "raman_active": false, "kinetic_energy": "Co 67%, O 28%"}, {"frequency_cm-1": 467, "symmetry": "Ag", "relative_intensity": null, "raman_active": true, "kinetic_energy": "O 81%, Co 18%"}, {"frequency_cm-1": 473, "symmetry": "Ag", "relative_intensity": null, "raman_active": true, "kinetic_energy": "O 90%", "motion": "stretches Co–O"}, {"frequency_cm-1": 509, "symmetry": "Au", "relative_intensity": 1, "raman_active": false, "kinetic_energy": "O 94%", "motion": "stretches Co–O"}, {"frequency_cm-1": 513, "symmetry": "Ag", "relative_intensity": null, "raman_active": true, "kinetic_energy": "O 88%", "motion": "stretches Co–O"}, {"frequency_cm-1": 523, "symmetry": "Ag", "relative_intensity": null, "raman_active": true, "kinetic_energy": "O 90%", "motion": "stretches Co–O"}, {"frequency_cm-1": 530, "symmetry": "Au", "relative_intensity": 2, "raman_active": false, "kinetic_energy": "O 90%", "motion": "stretches Co–O"}, {"frequency_cm-1": 560, "symmetry": "Au", "relative_intensity": 100, "raman_active": false, "kinetic_energy": "O 68%, Co 30%", "motion": "stretches Co–O"}, {"frequency_cm-1": 563, "symmetry": "Ag", "relative_intensity": null, "raman_active": true, "kinetic_energy": "O 87%", "motion": "stretches Co–O"}, {"frequency_cm-1": 578, "symmetry": "Ag", "relative_intensity": null, "raman_active": true, "kinetic_energy": "O 88%", "motion": "stretches Co–O"}, {"frequency_cm-1": 581, "symmetry": "Au", "relative_intensity": 39, "raman_active": false, "kinetic_energy": "O 88%", "motion": "stretches Co–O"}, {"frequency_cm-1": 597, "symmetry": "Au", "relative_intensity": 22, "raman_active": false, "kinetic_energy": "O 86%", "motion": "stretches Co–O"}, {"frequency_cm-1": 609, "symmetry": "Ag", "relative_intensity": null, "raman_active": true, "kinetic_energy": "O 95%", "motion": "stretches Co–O"}, {"frequency_cm-1": 613, "symmetry": "Au", "relative_intensity": 15, "raman_active": false, "kinetic_energy": "O 84%", "motion": "stretches Co–O"}, {"frequency_cm-1": 623, "symmetry": "Au", "relative_intensity": 14, "raman_active": false, "kinetic_energy": "O 79%, Co 21%", "motion": "stretches Co–O"}, {"frequency_cm-1": 630, "symmetry": "Ag", "relative_intensity": null, "raman_active": true, "kinetic_energy": "O 91%", "motion": "stretches Co–O"}, {"frequency_cm-1": 648, "symmetry": "Au", "relative_intensity": 14, "raman_active": false, "kinetic_energy": "O 82%, Co 17%", "motion": "stretches Co–O"}, {"frequency_cm-1": 662, "symmetry": "Ag", "relative_intensity": null, "raman_active": true, "kinetic_energy": "O 98%", "motion": "stretches Co–O"}, {"frequency_cm-1": 703, "symmetry": "Au", "relative_intensity": 25, "raman_active": false, "kinetic_energy": "O 75%, Co 25%", "motion": "stretches Co–O"}, {"frequency_cm-1": 711, "symmetry": "Ag", "relative_intensity": null, "raman_active": true, "kinetic_energy": "O 94%", "motion": "stretches Co–O"}]}, "structure": {"cell": {"a": 4.752, "b": 5.6, "c": 5.744, "alpha": 61.2, "beta": 72.34, "gamma": 89.64}, "sites": [["Mg", "2i", 0.1602, 0.7207, 0.5518], ["Co", "1a", 0, 0, 0], ["Co", "2i", 0.4954, 0.2587, 0.9977], ["O", "2i", 0.0975, 0.6644, 0.2201], ["O", "2i", 0.1007, 0.1161, 0.2225], ["O", "2i", 0.4147, 0.1, 0.79], ["O", "2i", 0.4356, 0.5967, 0.7877]], "relaxed_in": "r²SCAN+U (U = 2.3 eV on Co)", "starting_structure": "a calculated one from the Materials Project"}, "ground_state": {"method": "r²SCAN+U", "program": "dft", "energy_above_hull_meV_per_atom": 90, "magnetic_order": "antiferromagnetic"}, "notes_on_the_results": {"notes": ["The Born charges, as means over directions and each element's atoms, are 2.44 for Mg, 3.24 for Co and −1.82 for O. A line's dipole needn't follow from the mean Born charges, since their principal values run from 1.88 to 3.34 for Mg, from 0.82 to 5.28 for Co and from −2.97 to −0.71 for O.", "The remaining notes are on the crystal's structure and ground state.", "The crystal's relaxation began in space group C2/m with 13 atoms in the primitive cell, and didn't keep that symmetry.", "Another structure of this formula, one from the Materials Project in space group P6_3mc, lies 12 meV per atom below the crystal."]}, "run_times": {"this_property": ["r²SCAN+U finite-difference Γ-point phonons with their ground state (26 atoms, 60 k-points, spin-polarised): 24 min on 16 vCPUs (Intel Xeon).", "r²SCAN+U single point with Berry-phase polarisation, 40 runs (26 atoms, 90 k-points, spin-polarised): 20 to 82 s each on 16 vCPUs, summing to 33 min.", "HSE06 single point (26 atoms, 18 k-points, spin-polarised): 9.8 min on 16 vCPUs (Intel Xeon).", "HSE06 DFPT permittivity and Born charges with their ground state (26 atoms, 18 k-points, further k-points of its own for the field's response, spin-polarised): 10 min on 32 vCPUs (Intel Xeon).", "Together these used 23 vCPU-hours."]}}